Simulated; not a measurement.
{"formula": "C7H5N3OS", "space_group": "P2_1/c", "property": "Bader charges", "method": {"name": "r²SCAN+rVV10, with Bader's analysis of the density", "program": "our DFT code", "known_error": "In our tests on over 100 crystals, our DFT code's and VASP's mean charges of an element differed by 0.01 e in the median, and by about 0.3 e at most, in perchlorates, where our DFT code's match a calculation with all the electrons."}, "notes": ["Sites are numbered by element in the order of the structure's list, and are given only where an element's atoms differ by 0.05 e or more.", "A Bader charge is not an oxidation state: in a salt it's usually smaller, and in an alloy it also counts how the atoms share the space.", "Our own script averages the atoms' charges, and gives any maximum of the density on a bond between two like atoms of a non-metal or metalloid to those atoms.", "The remaining notes are on the crystal's structure and ground state.", "In a crystal of molecules, the gap in r²SCAN+rVV10 was typically 35 to 45% narrower than by G₀W₀ in our tests."], "structure": {"cell": {"a": 4.982, "b": 18.016, "c": 8.401, "beta": 100.81}, "sites": [["C", "4e", 0.0157, 0.1592, 0.1159], ["C", "4e", 0.2021, 0.5782, 0.8587], ["C", "4e", 0.2899, 0.1602, 0.9412], ["C", "4e", 0.3566, 0.5273, 0.7906], ["C", "4e", 0.3791, 0.6764, 0.7381], ["C", "4e", 0.4602, 0.1291, 0.8368], ["C", "4e", 0.4719, 0.0529, 0.8096], ["H", "4e", 0.0255, 0.7224, 0.8972], ["H", "4e", 0.0636, 0.5604, 0.9368], ["H", "4e", 0.3394, 0.0314, 0.3141], ["H", "4e", 0.348, 0.0144, 0.8637], ["H", "4e", 0.3812, 0.736, 0.7189], ["O", "4e", 0.1587, 0.1139, 0.0299], ["N", "4e", 0.067, 0.2284, 0.0706], ["N", "4e", 0.2128, 0.6514, 0.8329], ["N", "4e", 0.2384, 0.2295, 0.9619], ["S", "4e", 0.1707, 0.6287, 0.255]], "relaxed_in": "r²SCAN+rVV10", "starting_structure": "a measured one from the Crystallography Open Database"}, "values": {"mean_charges_e": {"C": 0.43, "H": 0.19, "O": -1.12, "N": -0.98, "S": 0.1}, "charges_of_unlike_sites_e": {"C1": 0.71, "C2": 0.53, "C3": 1.18, "C4": -0.01, "C5": 0.57, "C6": 0.02, "C7": -0.02, "H1": 0.56, "H2": 0.08, "H3": 0.09, "H4": 0.11, "H5": 0.12, "N1": -0.87, "N2": -1.32, "N3": -0.74}, "mean_basin_volumes_Å3": {"C": 9.4, "H": 5.4, "O": 13.9, "N": 14.1, "S": 31.6}}, "ground_state": {"method": "r²SCAN+rVV10", "program": "our DFT code", "energy_above_hull_meV_per_atom": 277, "magnetic_order": "none"}, "notes_on_the_results": {"notes": ["The basins leave out 3% of the cell, where the density is under 0.001 electrons per bohr³.", "The remaining notes are on the crystal's structure and ground state.", "Its volume ends 6% smaller than in the measured structure from which it began. The calculation leaves out thermal and zero-point expansion."]}, "run_times": {"this_property": ["Our DFT code, r²SCAN+rVV10 single point with Bader charges (68 atoms, 48 k-points): 70 s on 16 vCPUs (Intel Xeon)."]}}